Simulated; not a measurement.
{"formula": "K4SnO4", "space_group": "P-1", "property": "Bader charges", "method": {"name": "r²SCAN, with Bader's analysis of the density", "program": "our DFT code", "known_error": "In our tests on over 100 crystals, our DFT code's and VASP's mean charges of an element differed by 0.01 e in the median, and by about 0.3 e at most, in perchlorates, where our DFT code's match a calculation with all the electrons."}, "notes": ["A Bader charge is not an oxidation state: in a salt it's usually smaller, and in an alloy it also counts how the atoms share the space.", "Our own script averages the atoms' charges, and gives any maximum of the density on a bond between two like atoms of a non-metal or metalloid to those atoms.", "The values leave out spin–orbit coupling.", "The remaining notes are on the crystal's structure and ground state.", "The gap in r²SCAN is typically 20 to 30% too narrow, by our tests."], "values": {"mean_charges_e": {"K": 0.83, "Sn": 2.23, "O": -1.38}, "mean_basin_volumes_Å3": {"K": 20.6, "Sn": 14.9, "O": 20.0}}, "structure": {"cell": {"a": 6.502, "b": 6.516, "c": 9.736, "alpha": 71.77, "beta": 79.76, "gamma": 67.15}, "sites": [["K", "2i", 0.2224, 0.4604, 0.1157], ["K", "2i", 0.2417, 0.2622, 0.5258], ["K", "2i", 0.2573, 0.9129, 0.3314], ["K", "2i", 0.2746, 0.0112, 0.9409], ["Sn", "2i", 0.2785, 0.6549, 0.7467], ["O", "2i", 0.0327, 0.7964, 0.8787], ["O", "2i", 0.1324, 0.66, 0.585], ["O", "2i", 0.4641, 0.3419, 0.8544], ["O", "2i", 0.4679, 0.8468, 0.6921]], "relaxed_in": "r²SCAN", "starting_structure": "a measured one from the Crystallography Open Database"}, "ground_state": {"method": "r²SCAN", "program": "our DFT code", "energy_above_hull_meV_per_atom": 0, "magnetic_order": "none"}, "run_times": {"this_property": ["Our DFT code, r²SCAN single point with Bader charges (18 atoms, 120 k-points): 15 s on 16 vCPUs (AMD EPYC)."]}}